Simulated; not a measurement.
{"step": "cyclo[CCHCH(O)CHCH]* + O* → cyclo[CCCHCH(O)CH]* + OH*", "face": "Ir(100)", "about": "Part of a network of reactions for the thermal atomic layer deposition of Ir on itself. The slab was cut from the crystal at rev-vdW-DF2's lattice (a = 3.859 Å), and is 7.7 Å thick, with its lowest 60% of atoms held. In rev-vdW-DF2 its surface energy is 22% above that of the lowest face that was tried, (111). In rev-vdW-DF2's tests of this slab with Cl, CO and an adatom, a finer k-mesh than the energies' moved an energy of adsorption by up to 0.009 eV (0.5%), a wider cell (where the site was the same) by 0.02 eV (0.9%), and more held layers by 0.06 eV (3.3%), where the percentages are of those energies' mean size. This face is as it was cut. A real clean Ir(100) takes on a denser, nearly hexagonal top layer, which many adsorbates undo, and which wasn't calculated.", "method": "Plane-wave PAW DFT in our DFT code. rev-vdW-DF2 made the structures and vibrations, from starts that learned potentials proposed, and r²SCAN+rVV10, optB88-vdW and RPBE are single points on those structures. optB88-vdW is close kin to rev-vdW-DF2, so their agreement shows little, and RPBE has no dispersion, so it binds large fragments too weakly. A star marks what is adsorbed. Each fragment is alone in its cell on a clean face, where a film that grows is crowded and rough. Energies are electronic, with no zero-point energy unless they say so. The slab is Ir80, with its lowest 48 atoms held, in a cell of 1.19 nm² by 25 Å, with a dipole correction. Its k-mesh is 2×2 shifted for structures and 3×3 shifted for energies, which are extrapolated from a Gaussian smearing of 0.2 eV. Each energy had a search for lower electronic states. rev-vdW-DF2's also tested for a magnet, and the other methods have spin only where it found one. Wavenumbers are with the slab held still, so by the reduced mass the stretch of a bond to one of its atoms is too low, by up to about half where that atom is much the lighter. Reactants and products are each at their lowest found, and apart, from runs that aren't among those timed here. Atoms count as bonded within 1.22 times the sum of their covalent radii plus 0.1 Å, and hollows of different stacking aren't told apart.", "search": "The learned potential PET-MAD began 18 scans and 40 guesses with the bonds half made, and refined the lowest, which it also tried at 24 other places. Another learned potential climbed from 32 copies of the lowest tops. DFT tried 1 of the lowest paths, and a lower one may exist. Moves between sites and conformers are taken to be faster than the step. One calculator jumped between all these structures, which is the likely cause of any warning on its trajectory's energy.", "known_errors": ["Against 15 barriers of small molecules on Ru, Rh, Ir and NiAl, derived from measurements (three are those of functionals that match molecular beams, one of them RPBE), the mean absolute error was 0.41 eV (46% of the mean size) in rev-vdW-DF2, 0.50 (55%) in r²SCAN+rVV10, 0.35 (39%) in optB88-vdW and 0.16 (18%) in RPBE. On average rev-vdW-DF2 put the 7 from the gas 0.56 eV (77%) too low, the 5 splittings on the surface 0.29 eV (31%) too low and the 3 recombinations 0.28 eV (22%) too high. In rev-vdW-DF2, 29 differences between them of over 0.2 eV (0.87 on average) were 58% off, and 86% had the right sign. So rev-vdW-DF2 missed our pass mark (0.2 eV and 25%, with differences under 50% off and 85% right in sign). RPBE met it. Trends between faces are barely tested. No measured case had a halogen, a precursor or a large ligand, or was on Mo or a silicide.", "A random 162 steps were searched again on PET-MAD alone, about three times as hard and from another seed. In rev-vdW-DF2 its top was over 0.1 eV lower (about 14% of a typical barrier) in 24, and that much higher in 11. Only 10 of the lower ones were converged saddles that lead to the products, and those were at most 0.5 eV lower.", "As a test of the program alone, VASP made r²SCAN+rVV10 single points on the same structures for 1099 steps of smaller fragments without spin. Its barriers differed from our DFT code's by a mean 0.004 eV (0.6% of their mean size), and by at most 0.03."], "outcome": "The top is a saddle that was converged on DFT's forces, with a negative curvature along its mode. DFT relaxations from its two sides gave the structures before and after it. Those could stop at 0.05 eV/Å, so either may be a shelf and no true minimum.", "top_above_the_reactants_eV": {"rev-vdW-DF2": 1.17, "r²SCAN+rVV10": 1.23, "optB88-vdW": 1.25, "RPBE": 1.29, "range": "0.12 eV, 10% of their mean size (0.08 eV without RPBE)"}, "reaction_energy_eV": {"rev-vdW-DF2": -0.11, "r²SCAN+rVV10": -0.16, "optB88-vdW": -0.08, "RPBE": -0.12, "range": "0.08 eV, 68% of their mean size (0.08 eV without RPBE)", "signs": "agree"}, "rates": {"about": "By transition-state theory, at kT/h over the highest in free energy of the top and the two sides, with no tunnelling, diffusion or count of equivalent paths. Where two fragments meet, a constant is per site, and is to be multiplied by both coverages. The adsorbate's atoms vibrate harmonically on a rigid slab, with imaginary modes and those under 50 cm⁻¹ raised to that, which understates the entropy of what is loosely bound.", "°C": [200, 300, 400], "forward": {"rev-vdW-DF2_zero_point_change_to_the_top_eV": -0.14, "rev-vdW-DF2_prefactor_over_the_top_at_300_°C_per_s": "5.9e+12", "log10_rate_constant_per_s": {"rev-vdW-DF2": [1.8, 3.8, 5.1], "r²SCAN+rVV10": [1.1, 3.2, 4.7], "optB88-vdW": [0.9, 3.0, 4.5], "RPBE": [0.5, 2.7, 4.2], "range": [1.3, 1.1, 0.9], "range_without_RPBE": [0.9, 0.8, 0.6]}}, "backward": {"rev-vdW-DF2_zero_point_change_to_the_top_eV": -0.16, "rev-vdW-DF2_prefactor_over_the_top_at_300_°C_per_s": "5.4e+12", "log10_rate_constant_per_s": {"rev-vdW-DF2": [0.8, 2.9, 4.4], "r²SCAN+rVV10": [-0.4, 1.9, 3.5], "optB88-vdW": [0.2, 2.4, 4.0], "RPBE": [-0.6, 1.8, 3.4], "range": [1.4, 1.1, 1.0], "range_without_RPBE": [1.2, 1.0, 0.9]}}}, "in_rev-vdW-DF2": {"apart": {"cyclo[CCHCH(O)CHCH]*": "O to 2 Ir; C to 1 Ir (×2); C to 2 Ir (×2)", "O*": "O to 2 Ir", "OH*": "O to 2 Ir", "cyclo[CCCHCH(O)CH]*": "O to 2 Ir; C to 1 Ir (×2); C to 2 Ir (×2)"}, "along_the_path": {"before": {"eV_against_the_top_on_the_structures_mesh": -1.18, "parting_C7–H8_Å": 1.11, "forming_H8–O11_Å": 3.0, "bonded": "O to 2 Ir (×2); C to 1 Ir (×2); C to 2 Ir (×2)"}, "top": {"eV_against_the_top_on_the_structures_mesh": 0.0, "parting_C7–H8_Å": 1.39, "forming_H8–O11_Å": 1.43, "bonded": "O to 2 Ir (×2); C to 1 Ir (×2); C to 2 Ir (×2)"}, "after": {"eV_against_the_top_on_the_structures_mesh": -1.22, "parting_C7–H8_Å": 2.61, "forming_H8–O11_Å": 0.98, "bonded": "O to 2 Ir (×2); C to 1 Ir (×2); C to 2 Ir (×2)"}}, "at_the_top": {"bonds_to_the_slab_Å": {"O1–Ir(s)": [2.15, 2.23], "C4–Ir(s)": [2.09], "C6–Ir(s)": [2.08, 2.24], "C7–Ir(s)": [2.13, 2.24], "C9–Ir(s)": [2.09], "O11–Ir(s)": [2.01, 2.04]}, "own_bonds_Å": {"O1–C2": 1.49, "C2–C4": 1.54, "C4–C6": 1.48, "C6–C7": 1.5, "C7–H8": 1.39, "C2–C9": 1.53, "C7–C9": 1.47}, "bader_charge_e": -1.49, "bader_charges_e": {"O1": -0.87, "C2": 0.42, "C4": -0.1, "C6": -0.19, "C7": -0.38, "C9": -0.09, "O11": -0.85}, "work_function_eV": {"clean": 5.81, "with_it": 5.22}, "d_band_centre_of_the_bonded_atoms_when_clean_eV": -2.02, "largest_move_of_a_slab_atom_Å": 0.17, "wavenumbers_cm-1": "1589i 185 216 232 318 354 367 406 426 445 490 520 544 620 736 760 763 847 872 888 894 949 1039 1068 1114 1157 1228 1245 1267 1298 2937 3070 3087", "structure_Å": "O1 0.00 0.00 1.70; C2 0.06 -1.32 2.40; H3 0.03 -1.03 3.46; C4 -1.05 -2.33 2.04; H5 -1.98 -2.33 2.61; C6 -0.46 -3.57 1.51; C7 1.04 -3.45 1.57; H8 2.35 -3.92 1.64; C9 1.33 -2.08 2.04; H10 2.27 -1.82 2.54; O11 3.74 -3.65 1.47; Ir(s) -1.35 0.46 0.09; Ir(s) 1.44 0.50 0.07; Ir(s) -1.36 -2.21 -0.02; Ir(s) -1.27 -4.93 0.16; Ir(s) 1.43 -2.13 -0.05; Ir(s) 1.43 -5.06 0.06; Ir(s) 4.14 -2.22 0.08; Ir(s) 4.16 -5.05 0.08"}}, "run_times": ["a search for a fragment's poses with the learned potential PET-MAD (90 atoms): 479 s on 16 vCPUs (Intel Xeon).", "a search for a step's saddles with the learned potential PET-MAD (91 atoms): 1,379 s on 16 vCPUs (Intel Xeon).", "rev-vdW-DF2 search for a saddle and its ends in our DFT code, with the learned potential PET-MAD choosing the steps (91 atoms): 574 s on 16 vCPUs (AMD EPYC).", "rev-vdW-DF2 relaxation of a slab in our DFT code (80 atoms): 58 s on 16 vCPUs (Intel Xeon).", "rev-vdW-DF2 single point on a slab in our DFT code, with a search for lower electronic states, 3 runs (80 to 91 atoms): 29 to 954 s each on 16 vCPUs (AMD EPYC, Intel Xeon).", "r²SCAN+rVV10 single point on a slab in our DFT code, with a search for lower electronic states, 2 runs (80 to 91 atoms): 193 to 335 s each on 16 vCPUs (AMD EPYC).", "optB88-vdW single point on a slab in our DFT code, with a search for lower electronic states, 2 runs (80 to 91 atoms): 49 to 77 s each on 16 vCPUs (AMD EPYC).", "RPBE single point on a slab in our DFT code, with a search for lower electronic states, 2 runs (80 to 91 atoms): 56 to 117 s each on 16 vCPUs (AMD EPYC, Intel Xeon).", "searches for saddles and their ends with a learned potential, and not DFT (91 atoms): 7 s on one shared H100.", "rev-vdW-DF2 force constants of an adsorbate by finite differences in our DFT code, 2 runs (91 atoms): 945 to 2,039 s each on 16 vCPUs (Intel Xeon)."]}